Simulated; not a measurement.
{"material": "YPd", "structure_type": "space group Cmcm", "space_group": "Cmcm (63)", "method": "Plane-wave PAW DFT, on a perfect, fully ordered crystal. r²SCAN, PBEsol and RPBE each relaxed it at 0 K within its space group, and searched its primitive cell for a lower electronic or magnetic state. Each keeps its own lattice. The main method is r²SCAN, whose lattice and moments any further method takes, with no such search. Spin–orbit coupling is left out unless it's named. Each film or square line is a flawless single crystal at 295 K, with the bulk's bands, and with walls that are assumed to scatter every electron diffusely. Grain boundaries, liners, surface states and confinement are left out, so the narrowest widths only show that model's limit. It's solved in the relaxation-time approximation, in which each state takes the transport time of the nearest patch of the Fermi surface in the bulk's full Boltzmann solution for scattering by phonons. A mean is over 192 evenly spread orientations, as for long grains in series.", "lab_check": "This model passed its lab check on elemental metals' films. With diffuse faces the main method differed from 16 measured rises in resistivity of thin single-crystal films, of 6 elemental metals and nearly all from one laboratory, by 39% on average (12 too low), where our limit for passing is 50%, and gave about half of the one magnet's. It differed from 12 less certain values by a factor of 1.5 on average. An earlier study of this model missed a stricter limit on more films. Lines are unchecked. No compound has a firm check.", "conventional_cell_by_method": {"r²SCAN": {"a_A": 3.7325, "b_A": 10.4854, "c_A": 4.5607}, "PBEsol": {"a_A": 3.6747, "b_A": 10.3929, "c_A": 4.5214}, "RPBE": {"a_A": 3.7807, "b_A": 10.6642, "c_A": 4.6264}}, "primitive_cell_in_r²SCAN": {"vectors_A": [[1.8662, -5.2427, 0.0], [1.8662, 5.2427, 0.0], [0.0, 0.0, 4.5607]], "fractional_sites": [["Y", 0.8629, 0.1371, 0.25], ["Y", 0.1371, 0.8629, 0.75], ["Pd", 0.5853, 0.4147, 0.25], ["Pd", 0.4147, 0.5853, 0.75]]}, "largest_difference_from_a_fuller_solution_on_the_Cartesian_axes_at_5_to_20_nm_percent": {"r²SCAN": 0.7, "PBEsol": 0.7, "RPBE": 0.9, "r²SCAN with spin–orbit coupling": 0.7}, "widths_nm": [2, 3, 4, 5, 7, 10, 15, 20, 30, 50], "mean_resistivity_uohm_cm": {"r²SCAN": {"bulk": 17.6, "film": [53.5, 42.5, 36.7, 33.0, 28.7, 25.3, 22.6, 21.3, 19.9, 18.9], "line": [95.3, 69.6, 56.6, 48.7, 39.6, 32.8, 27.4, 24.8, 22.2, 20.3]}, "PBEsol": {"bulk": 16.3, "film": [50.2, 39.8, 34.3, 30.9, 26.8, 23.6, 21.0, 19.7, 18.5, 17.5], "line": [90.5, 65.9, 53.4, 45.9, 37.2, 30.7, 25.6, 23.1, 20.7, 18.8]}, "RPBE": {"bulk": 16.6, "film": [52.4, 41.5, 35.7, 32.1, 27.8, 24.4, 21.7, 20.3, 19.0, 18.0], "line": [95.1, 69.2, 56.0, 48.1, 38.9, 32.0, 26.6, 23.9, 21.3, 19.3]}, "r²SCAN with spin–orbit coupling": {"bulk": 17.9, "film": [54.0, 43.0, 37.1, 33.4, 29.0, 25.6, 22.9, 21.6, 20.2, 19.2], "line": [96.1, 70.2, 57.1, 49.2, 40.0, 33.1, 27.8, 25.1, 22.5, 20.6]}}, "least_and_most_of_the_orientations_tried_in_r²SCAN_uohm_cm": {"film": {"5 nm": [14.9, 62.9], "10 nm": [12.9, 45.5], "20 nm": [11.8, 35.8]}, "line": {"5 nm": [23.7, 88.8], "10 nm": [17.1, 56.7], "20 nm": [13.8, 40.9]}}, "by_top_face_in_r²SCAN_uohm_cm": {"(001), with the current along [100]": {"film": {"5 nm": 22.4, "10 nm": 18.9, "20 nm": 17.0}, "line": {"5 nm": 29.2, "10 nm": 22.1, "20 nm": 18.5}}, "(001), with the current at right angles to [100]": {"film": {"5 nm": 62.9, "10 nm": 45.5, "20 nm": 35.8}, "line": {"5 nm": 87.4, "10 nm": 55.7, "20 nm": 40.1}}, "(100), with the current along [001]": {"film": {"5 nm": 14.9, "10 nm": 12.9, "20 nm": 11.8}, "line": {"5 nm": 23.7, "10 nm": 17.1, "20 nm": 13.8}}, "(100), with the current at right angles to [001]": {"film": {"5 nm": 40.5, "10 nm": 34.1, "20 nm": 30.4}, "line": {"5 nm": 87.3, "10 nm": 55.6, "20 nm": 40.1}}, "(010), with the current along [100]": {"film": {"5 nm": 21.2, "10 nm": 18.2, "20 nm": 16.7}, "line": {"5 nm": 29.2, "10 nm": 22.0, "20 nm": 18.5}}, "(010), with the current at right angles to [100]": {"film": {"5 nm": 17.9, "10 nm": 14.6, "20 nm": 12.6}, "line": {"5 nm": 23.7, "10 nm": 17.1, "20 nm": 13.8}}, "(110), with the current along [001]": {"film": {"5 nm": 16.5, "10 nm": 13.5, "20 nm": 12.1}, "line": {"5 nm": 24.0, "10 nm": 17.3, "20 nm": 13.9}}, "(110), with the current at right angles to [001]": {"film": {"5 nm": 43.5, "10 nm": 34.5, "20 nm": 29.9}, "line": {"5 nm": 82.0, "10 nm": 52.8, "20 nm": 38.3}}, "(101), with the current along [10-1]": {"film": {"5 nm": 26.4, "10 nm": 19.7, "20 nm": 16.0}, "line": {"5 nm": 32.6, "10 nm": 22.8, "20 nm": 17.6}}, "(101), with the current at right angles to [10-1]": {"film": {"5 nm": 57.2, "10 nm": 41.7, "20 nm": 33.8}, "line": {"5 nm": 88.8, "10 nm": 56.7, "20 nm": 40.9}}, "(011), with the current along [100]": {"film": {"5 nm": 22.9, "10 nm": 19.0, "20 nm": 17.0}, "line": {"5 nm": 29.5, "10 nm": 22.3, "20 nm": 18.6}}, "(011), with the current at right angles to [100]": {"film": {"5 nm": 52.8, "10 nm": 38.5, "20 nm": 31.1}, "line": {"5 nm": 71.5, "10 nm": 46.7, "20 nm": 34.7}}, "(111), with the current along [1-10]": {"film": {"5 nm": 53.4, "10 nm": 39.2, "20 nm": 32.0}, "line": {"5 nm": 82.9, "10 nm": 53.4, "20 nm": 38.8}}, "(111), with the current at right angles to [1-10]": {"film": {"5 nm": 26.0, "10 nm": 19.6, "20 nm": 16.1}, "line": {"5 nm": 34.6, "10 nm": 23.8, "20 nm": 18.2}}}, "mean_resistivity_of_a_10_nm_line": {"range_across_methods_as_percent_of_their_mean": 7.6, "over_copper's_in_the_same_functional": {"r²SCAN": 4.03, "PBEsol": 3.82, "RPBE": 3.68, "r²SCAN with spin–orbit coupling": 4.08}}, "mean_resistivity_of_a_5_nm_line": {"range_across_methods_as_percent_of_their_mean": 6.8, "over_copper's_in_the_same_functional": {"r²SCAN": 3.36, "PBEsol": 3.2, "RPBE": 3.11, "r²SCAN with spin–orbit coupling": 3.39}}, "run_times": ["r²SCAN relaxation of the crystal, with a search for lower electronic states, in the DFT code (4 atoms): 88 s on 32 vCPUs (AMD EPYC).", "PBEsol relaxation of the crystal, with a search for lower electronic states, in the DFT code (4 atoms): 47 s on 32 vCPUs (AMD EPYC).", "RPBE relaxation of the crystal, with a search for lower electronic states, in the DFT code (4 atoms): 75 s on 32 vCPUs (Intel Xeon).", "r²SCAN phonons and phonon-limited resistivity, in the DFT code (4 atoms): 82 s on one H100.", "PBEsol phonons and phonon-limited resistivity, in the DFT code (4 atoms): 96 s on one H100.", "RPBE phonons and phonon-limited resistivity, in the DFT code (4 atoms): 71 s on one H100.", "r²SCAN with spin–orbit coupling phonons and phonon-limited resistivity, in the DFT code (4 atoms): 265 s on one H100."]}